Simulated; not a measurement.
{"formula": "La2CoRhGe4", "space_group": "Amm2", "property": "relaxed structure and formation energy", "method": {"name": "r²SCAN", "program": "dft", "known_error": "On magnetic metals in our tests, it missed measured formation enthalpies by 0.08 eV per atom and volumes by 2% on average. Its competing phases and elements may have used one too. Put on one zero, their energies agreed within 0.13 meV per atom in nine of ten, but about one magnetic run in fifty ended in another state."}, "notes": ["A learned potential took the relaxation's first steps, and DFT finished it. No distortion of lower symmetry was looked for, except any that an order of spins or orbitals brings, so the crystal may be unstable against one.", "The hull is built from a list of measured and predicted phases of these elements, in the same method. Most of those were relaxed by a learned potential and then loosely by DFT, which in a few left the potential's cell as it was.", "In our tests the cohesive energies of 22 transition metals missed by 0.4 eV per atom on average, and a compound carries its elements' errors in proportion.", "The states at the Fermi level are averaged over about 0.1 eV.", "A label such as La1 counts that element's sites, in the structure's order.", "The formation energy is relative to double hcp La, ferromagnetic fcc Co (lower in r²SCAN than its usual form), fcc Rh and diamond Ge.", "Our list of phases has no other structure of this formula, so none was compared.", "r²SCAN puts the magnetic metals Cr, Fe and Co too low in energy beside many of their compounds, so one that has been made can seem unstable, most of all where that element is among its competing phases. In our tests, the formation energies of CoSb, Co₂P, Zr₂Co, HfCo₂, FeGe, FeSi and Cr₃Si lay about 0.1 to 0.2 eV per atom above measured ones, but those of Pt's alloys with Cr or Fe (CrPt₃, FePt, FePt₃ and Fe₃Pt) lay about as far below."], "caution": "Some of these results are doubtful; see the notes after them.", "values": {"formation_energy_eV_per_atom": -0.794, "energy_above_hull_meV_per_atom": 0, "cohesive_energy_eV_per_atom": 4.99, "band_gap_eV": 0.0, "states_at_fermi_level_per_eV_per_atom": 0.42, "unenhanced_sommerfeld_coefficient_mJ_per_K2_per_mol_of_atoms": 0.98, "density_g_per_cm3": 7.58, "volume_Å3_per_atom": 20.01, "magnetic_order": "antiferromagnetic", "kind_of_order_is_decided_in_this_method": true, "net_moment_μB_per_formula_unit": 0.0, "dimensions_of_bonding": 3, "is_polar": true, "nearest_neighbours_Å": {"Co–Ge": 2.32, "Rh–Ge": 2.43, "La–Ge": 3.17}, "neighbours": {"La1": "10 Ge at 3.27 to 3.42 Å and 4 Rh at 3.31 Å", "La2": "10 Ge at 3.17 to 3.36 Å, 4 Co at 3.29 Å and 1 Rh at 3.58 Å", "Co": "5 Ge (1 at 2.32, 2 at 2.41 and 2 at 2.45 Å) and 4 La at 3.29 Å", "Rh": "5 Ge (1 at 2.43, 2 at 2.48 and 2 at 2.51 Å) and 5 La (4 at 3.31 and 1 at 3.58 Å)", "Ge1 and Ge4": "2 Co at 2.41 to 2.45 Å, 2 Rh at 2.48 to 2.51 Å, 4 Ge at 3.05 Å and 4 La at 3.17 to 3.33 Å", "Ge2": "1 Co at 2.32 Å, 2 Ge at 2.60 Å and 6 La (4 at 3.25 and 2 at 3.42 Å)", "Ge3": "1 Rh at 2.43 Å, 2 Ge at 2.60 Å and 6 La (4 at 3.27 and 2 at 3.36 Å)"}, "shortest_distances_of_other_pairs_Å": {"Co–Rh": 3.86}, "lowest_mixture_of_other_formulas": [{"formula": "LaCoGe2", "space_group": "Cmcm", "share_of_atoms": 0.5, "formation_energy_eV_per_atom": -0.655, "structure_is_from": "the Materials Project"}, {"formula": "LaRhGe2", "space_group": "Cmcm", "share_of_atoms": 0.5, "formation_energy_eV_per_atom": -0.931, "structure_is_from": "the Materials Project"}], "energy_above_that_mixture_meV_per_atom": -1}, "structure": {"cell": {"a": 4.285, "b": 4.356, "c": 17.152}, "sites": [["La", "2a", 0, 0, 0], ["La", "2b", 0.5, 0, 0.2173], ["Co", "2a", 0, 0, 0.7885], ["Rh", "2b", 0.5, 0, 0.4263], ["Ge", "2a", 0, 0, 0.3533], ["Ge", "2a", 0, 0, 0.6534], ["Ge", "2b", 0.5, 0, 0.5678], ["Ge", "2b", 0.5, 0, 0.8534]], "relaxed_in": "r²SCAN", "before_relaxation": {"source": "a calculated one from the Open Quantum Materials Database", "space_group": "Amm2", "cell": {"a": 4.314, "b": 4.348, "c": 17.146}, "sites": [["La", "2a", 0, 0, 0], ["La", "2b", 0.5, 0, 0.2164], ["Co", "2a", 0, 0, 0.7899], ["Rh", "2b", 0.5, 0, 0.4268], ["Ge", "2a", 0, 0, 0.3518], ["Ge", "2a", 0, 0, 0.6552], ["Ge", "2b", 0.5, 0, 0.5691], ["Ge", "2b", 0.5, 0, 0.8517]]}}, "notes_on_the_results": {"notes": ["The relaxed crystal is itself among the listed phases, one from OQMD.", "Only some starts reach its moments, and DFT often gives such a metal moments that the real one lacks, so this one's may not be real."]}, "run_times": {"relaxation_and_ground_state": ["The learned potential PET-OMat, first guess at the structure, which DFT may not use (8 atoms): 12 s on 4 vCPUs (AMD EPYC).", "r²SCAN single point, 11 runs (8 atoms): from 14 s (196 k-points, light settings) to 56 s (512 k-points) on 4 vCPUs (AMD EPYC), summing to 5.7 min.", "r²SCAN single point, 6 runs (16 atoms, spin-polarised): from 33 s (98 k-points, light settings) to 76 s (288 k-points) on 16 vCPUs (AMD EPYC), summing to 4.6 min.", "r²SCAN relaxation, 5 runs: from 14 s (8 atoms, 280 k-points, 5 steps) to 1.9 min (16 atoms, 147 k-points, spin-polarised, 6 steps) on 16 vCPUs (AMD EPYC), summing to 3.3 min.", "r²SCAN single point with band energies (16 atoms, 288 k-points, bands at 219 k-points, spin-polarised): 3.4 min on 16 vCPUs (AMD EPYC).", "Together these used 3.4 vCPU-hours."]}}